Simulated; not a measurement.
{"formula": "Ag2CuZnF6", "space_group": "P2_1/c", "property": "relaxed structure and formation energy", "method": {"name": "r²SCAN+U (U = 3 eV on Cu)", "program": "dft", "known_error": "On oxides, oxysalts and halides of mono- and divalent Cu in our tests, each left out of the fit of its elements' energies, it missed measured formation enthalpies by 0.02 eV per atom on average. Its competing phases and elements may have used one too. Put on one zero, their energies agreed within 0.13 meV per atom in nine of ten, but about one magnetic run in fifty ended in another state."}, "notes": ["A learned potential took the relaxation's first steps, and DFT finished it. No distortion of lower symmetry was looked for, except any that an order of spins or orbitals brings, so the crystal may be unstable against one.", "The hull is built from a list of measured and predicted phases of these elements, in the same method. Most of those were relaxed by a learned potential and then loosely by DFT, which in a few left the potential's cell as it was.", "The energies of the metals with a U, and of O₂, F₂ and Cl₂, each have a shift that is fitted to measured formation enthalpies.", "A label such as F1 counts that element's sites, in the structure's order.", "The formation energy is relative to fcc Ag, Cu's fitted energy, hcp Zn and F₂'s fitted energy.", "Our list of phases has no other structure of this formula, so none was compared.", "Its gap is called direct or indirect in the zone of the magnetic cell, which is twice as large as the crystal's primitive cell and folds its bands.", "In our tests on five chlorides and bromides, the gap in r²SCAN with a U was up to 1.5 eV too narrow. We have tested no fluoride, whose gap may be several eV too narrow.", "r²SCAN+U can choose the wrong magnetic order, or give one to a crystal that really has none.", "Where Cu is beyond divalent, the gap and the moments can be false: r²SCAN with a U gave both to LaCuO₃, whose films are paramagnetic metals (Wang et al., arXiv:2504.07369, 2025)."], "caution": "Some of these results are doubtful; see the notes after them.", "structure": {"cell": {"a": 5.453, "b": 5.47, "c": 9.904, "beta": 122.85}, "sites": [["Ag", "4e", 0.2413, 0.0334, 0.7495], ["Cu", "2a", 0, 0, 0], ["Zn", "2d", 0.5, 0, 0.5], ["F", "4e", 0.158, 0.2094, 0.4653], ["F", "4e", 0.2541, 0.6948, 0.4637], ["F", "4e", 0.3354, 0.0154, 0.2665]], "relaxed_in": "r²SCAN+U (U = 3 eV on Cu)", "before_relaxation": {"source": "a calculated one from the Alexandria database", "space_group": "P2_1/c", "cell": {"a": 5.533, "b": 5.586, "c": 10.179, "beta": 122.38}, "sites": [["Ag", "4e", 0.2385, 0.0369, 0.7495], ["Cu", "2a", 0, 0, 0], ["Zn", "2d", 0.5, 0, 0.5], ["F", "4e", 0.1534, 0.2192, 0.4562], ["F", "4e", 0.2358, 0.7002, 0.455], ["F", "4e", 0.356, 0.0186, 0.274]]}}, "values": {"formation_energy_eV_per_atom": -1.82, "energy_above_hull_meV_per_atom": 5, "band_gap_eV": 2.16, "gap_is_direct": true, "least_direct_gap_eV": 2.16, "density_g_per_cm3": 6.14, "volume_Å3_per_atom": 12.41, "magnetic_order": "antiferromagnetic", "kind_of_order_is_decided_in_this_method": true, "net_moment_μB_per_formula_unit": 0.0, "dimensions_of_bonding": 3, "is_polar": false, "nearest_neighbours_Å": {"Cu–F": 1.93, "Zn–F": 1.98, "Ag–F": 2.41}, "neighbours": {"Ag": "8 F at 2.41 to 2.82 Å [2 more F at 3.03 to 3.07 Å]", "Cu": "6 F (4 at 1.93 and 2 at 2.25 Å) [CuF₆ octahedron, uneven bonds]", "Zn": "6 F (2 at 1.98 and 4 at 2.05 Å) [ZnF₆ octahedron]", "F1": "1 Cu at 1.93 Å, 1 Zn at 2.05 Å (Cu–F–Zn 152°) and 3 Ag (1 at 2.45, 1 at 2.77 and 1 at 2.79 Å)", "F2": "1 Cu at 1.93 Å, 1 Zn at 2.05 Å (Cu–F–Zn 152°) and 3 Ag (1 at 2.43, 1 at 2.79 and 1 at 2.82 Å)", "F3": "1 Zn at 1.98 Å, 1 Cu at 2.25 Å and 2 Ag at 2.41 and 2.51 Å"}, "shortest_distances_of_other_pairs_Å": {"Ag–Cu": 3.29, "Ag–Zn": 3.3, "Ag–Ag": 3.8, "Cu–Zn": 3.86}, "lowest_mixture_of_other_formulas": [{"formula": "Ag2CuF4", "space_group": "P2_1/c", "share_of_atoms": 0.7, "formation_energy_eV_per_atom": -1.491, "structure_is_from": "our own calculations"}, {"formula": "ZnF2", "space_group": "P4_2/mnm", "share_of_atoms": 0.3, "formation_energy_eV_per_atom": -2.605, "structure_is_from": "the Materials Project"}], "energy_above_that_mixture_meV_per_atom": 5}, "notes_on_the_results": {"notes": ["Occupations of the d shells' natural orbitals, out of 1 for each spin, with U = 3 eV on Cu: Cu, majority 1.00 × 3, 0.99 × 2 and minority 1.00 × 3, 0.99, 0.21.", "The electrons with a U may settle in several states, and this is the lowest that a search found in this cell."]}, "run_times": {"relaxation_and_ground_state": ["The learned potential PET-MAD, first guess at the structure, which DFT may not use (20 atoms): 19 s on 4 vCPUs (AMD EPYC).", "r²SCAN+U single point, 7 runs (20 atoms): from 13 s (36 k-points, light settings) to 30 s (48 k-points, spin-polarised, light settings) on 4 vCPUs (AMD EPYC), summing to 2.5 min.", "r²SCAN+U single point, 12 runs (spin-polarised): from 11 s (20 atoms, 36 k-points, light settings) to 97 s (40 atoms, 96 k-points) on 16 vCPUs (AMD EPYC), summing to 6.0 min.", "r²SCAN+U search for the lowest filling of the orbitals (20 atoms, 12 k-points, spin-polarised, light settings): 1.8 min on 4 vCPUs (AMD EPYC).", "r²SCAN+U search for the lowest filling of the orbitals (40 atoms, 8 k-points, spin-polarised, light settings): 20 s on 16 vCPUs (AMD EPYC).", "r²SCAN+U relaxation (20 atoms, 36 k-points, spin-polarised, 6 steps): 19 s on 16 vCPUs (AMD EPYC).", "r²SCAN+U single point with band energies, 3 runs (40 atoms, 96 k-points, spin-polarised): from 91 s (bands at 30 k-points) to 3.0 min (bands at 89 k-points) on 16 vCPUs (AMD EPYC), summing to 6.1 min.", "Together these used 3.7 vCPU-hours."]}}